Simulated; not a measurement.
{"formula": "C9H8N2O6", "space_group": "P-1", "property": "orbital make-up of the electronic states", "method": {"name": "r²SCAN+rVV10, with Löwdin's projections of the states", "program": "our DFT code", "known_error": "In our tests on 61 crystals, our DFT code and VASP agreed within 0.05 eV on a centre and 1 point on a share nine times in ten, but another choice of orbitals often changes a share by 10 to 60% of itself, and typically moves a centre by 0.1 eV, or by 0.3 for an early metal's d and 0.7 for a metal's p."}, "notes": ["Our DFT code projects the states on free atoms' orbitals, made orthogonal by Löwdin's method, and our own script averages over energy, so counts and shares are approximate.", "A shell's centre is the mean energy of the middle 80% of its filled states, over all its element's atoms, and its marks are the means around their 10% and 90% points. Its count includes its share of the bonds, so a formally empty shell has one too.", "Energies are from the valence-band top, and states are counted down to −12 eV. A shell may have gaps between its marks, so its centre is a mean and needn't be a level. Weight in a distant band can pull a mark far out, and the centre too.", "The shares of the highest filled and the lowest empty state are means over any states that are degenerate with them. Those within 0.3 eV can differ, since a flatter band nearby can outweigh that state.", "The rest of the states lies in shells that aren't named, such as most elements' outer s, or in no orbital, as between the atoms.", "The remaining notes are on the crystal's structure and ground state.", "In a crystal of molecules, the gap in r²SCAN+rVV10 was typically 35 to 45% narrower than by G₀W₀ in our tests."], "caution": "Some of these results are doubtful; see the notes after them.", "structure": {"cell": {"a": 7.06, "b": 7.401, "c": 10.313, "alpha": 106.83, "beta": 99.74, "gamma": 109.37}, "sites": [["C", "2i", 0.038, 0.0103, 0.2166], ["C", "2i", 0.0571, 0.8335, 0.2298], ["C", "2i", 0.0516, 0.2716, 0.6964], ["C", "2i", 0.11, 0.9291, 0.7276], ["C", "2i", 0.1941, 0.2063, 0.6404], ["C", "2i", 0.2246, 0.0368, 0.6568], ["C", "2i", 0.3205, 0.3277, 0.5707], ["C", "2i", 0.3471, 0.1683, 0.1444], ["C", "2i", 0.4263, 0.298, 0.0621], ["H", "2i", 0.0321, 0.4075, 0.6886], ["H", "2i", 0.0738, 0.2113, 0.1139], ["H", "2i", 0.2825, 0.7856, 0.7536], ["H", "2i", 0.3182, 0.361, 0.0256], ["H", "2i", 0.3386, 0.9891, 0.6154], ["H", "2i", 0.4233, 0.5761, 0.872], ["H", "2i", 0.4578, 0.2037, 0.9721], ["H", "2i", 0.4681, 0.6512, 0.5235], ["O", "2i", 0.1353, 0.7676, 0.7494], ["O", "2i", 0.1368, 0.716, 0.023], ["O", "2i", 0.2631, 0.6485, 0.201], ["O", "2i", 0.3144, 0.493, 0.5722], ["O", "2i", 0.4387, 0.2479, 0.511], ["O", "2i", 0.455, 0.0975, 0.2037], ["N", "2i", 0.1465, 0.1292, 0.1491], ["N", "2i", 0.1644, 0.7289, 0.147]], "relaxed_in": "r²SCAN+rVV10", "starting_structure": "a measured one from the Crystallography Open Database"}, "values": {"filled_shells": {"C 2p": {"electrons_per_atom": 2.5, "centre_eV": -5.32, "lower_mark_eV": -9.3, "upper_mark_eV": -1.3}, "H 1s": {"electrons_per_atom": 0.5, "centre_eV": -6.11, "lower_mark_eV": -10.0, "upper_mark_eV": -3.8}, "O 2p": {"electrons_per_atom": 4.5, "centre_eV": -4.1, "lower_mark_eV": -8.6, "upper_mark_eV": -1.4}, "N 2p": {"electrons_per_atom": 2.7, "centre_eV": -7.0, "lower_mark_eV": -10.2, "upper_mark_eV": -1.7}}, "shares_within_0.3_eV_of_the_valence_band_top_percent": {"C 2p": 58, "O 2p": 30, "N 2p": 10, "H 1s": 1, "the rest": 2}, "shares_within_0.3_eV_of_the_conduction_band_bottom_percent": {"O 2p": 44, "N 2p": 28, "C 2p": 24, "H 1s": 1, "the rest": 3}, "shares_of_the_highest_filled_state_percent": {"C 2p": 58, "O 2p": 28, "N 2p": 11, "H 1s": 1, "the rest": 1}, "shares_of_the_lowest_empty_state_percent": {"O 2p": 43, "N 2p": 27, "C 2p": 25, "H 1s": 1, "the rest": 3}}, "ground_state": {"method": "r²SCAN+rVV10", "program": "our DFT code", "energy_above_hull_meV_per_atom": 308, "magnetic_order": "none"}, "notes_on_the_results": {"notes": ["What a shell has below the lowest energy that is counted, as in the 2s bands of N, O and F, is left out, so its count can be short. That limit may run through a band here, so the marks and centres of N 2p may depend on it.", "The remaining notes are on the crystal's structure and ground state.", "Its volume ends 7% smaller than in the measured structure from which it began. The calculation leaves out thermal and zero-point expansion."]}, "run_times": {"this_property": ["Our DFT code, r²SCAN+rVV10 single point with density of states (50 atoms, 48 k-points, 486-point k-mesh for the density of states): 1.9 min on 16 vCPUs (AMD EPYC)."]}}